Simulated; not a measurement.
{"formula": "Mg2CoRuAs2", "space_group": "Ibam", "property": "altermagnetism and spin splitting", "method": {"name": "r²SCAN", "program": "dft", "known_error": "Its classing of a given order agreed with a second analysis for all 137 antiferromagnets in our tests, so it is as sure as the calculated order and structure."}, "notes": ["The remaining notes are on the crystal's structure and ground state.", "r²SCAN puts the magnetic metals Cr, Fe and Co too low in energy beside many of their compounds, so one that has been made can seem unstable, most of all where that element is among its competing phases.", "r²SCAN can give a metal moments that are too large, or that the real one lacks, and can choose the wrong order."], "values": {"is_altermagnet": false, "largest_spin_moment_within_a_sphere_μB": 0.83}, "structure": {"cell": {"a": 5.633, "b": 11.927, "c": 5.769}, "sites": [["Mg", "8j", 0.2485, 0.1568, 0], ["Co", "4a", 0, 0, 0.25], ["Ru", "4b", 0.5, 0, 0.25], ["As", "8j", 0.2369, 0.8835, 0]], "relaxed_in": "r²SCAN", "starting_structure": "a calculated one from the Alexandria database"}, "ground_state": {"method": "r²SCAN", "program": "dft", "energy_above_hull_meV_per_atom": 115, "magnetic_order": "antiferromagnetic"}, "notes_on_the_results": {"notes": ["In the calculated order, spins are parallel out to 2.88 Å, and opposed in all of the Co–Co pairs at 5.63 Å and in none at 5.77 Å. The real crystal's pattern can be another.", "It isn't an altermagnet, since a translation takes one spin's atoms to the other's, which makes the two spins' bands the same at every k-point. None of the orders that were searched is one."]}}